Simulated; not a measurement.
{"material": "Mo₂N on SiGe(001)", "family": "metallic compounds on silicon and germanium", "design": {"semiconductor": "SiGe", "face": "(001)", "contact": "Mo2N"}, "name": "Mo₂N on SiGe(001)", "semiconductor": "SiGe", "semiconductor_face": "(001)", "contact": "Mo2N", "contact_structure": "relaxed from COD 1541975", "contact_space_group": "I4_1/amd", "spin": "none, so any magnetic order is left out", "terminating_element": null, "segregated_element": null, "method": "Periodic cells of alternating semiconductor and contact, each with two interfaces and its own orientation of the contact, which takes the strain. The learned potential PET-MAD chose each cell's endings and arrangement. Our DFT code then relaxed all but the semiconductor's middle in r²SCAN (PAW, 480 eV). A barrier joins r²SCAN's Fermi level to the bulk's HSE06 band edges through the electrostatic potential in that middle, with spin–orbit coupling in the valence edge. It and the interface energy are means of the cell's two interfaces. The interface energy is against the bulk semiconductor and the strained contact, whose strain energy is the learned potential's, at the chemical potentials given, which are in the middle of any range that is left free, and against the pure element for any added atoms. That with no reservoir has each cell at the potentials that favour it least, of those that the two crystals allow. A relaxation has settled once its forces are under 0.12 eV/Å and the next step promises under 0.03 eV, or once they are under 0.35 eV/Å and two steps have gained under 0.03 eV.", "check_against_measurements": {"summary": "This method failed its comparison with measurements on such contacts. Against published barriers of 12 compound contacts on Si and Ge, half of them sputtered nitrides and most with one reading, it was 0.30 eV off (root mean square). The difference between two contacts was 0.36 eV off, which is worse than the 0.26 eV of predicting none, and had the right sign in only 7 of 18 pairs that differ by 0.2 eV or more. Three of the nitrides, including the worst miss, had an amorphous layer at the interface, which the calculation lacks, but it fails without them too. SiGe and interface energies are unchecked. So these values are this method's, and aren't known to be a real contact's.", "properties": {}}, "notes": ["every interface is clean and at 0 K; the search lets the outer 3 to 4 Å of each crystal mix, which for a reactive metal can take up most or all of the contact, as that may be only 11 Å thick", "the search is short and can miss the lowest arrangement, and the barriers have no image lowering or band bending", "the k-mesh is shifted to leave out the zone's centre, so states at a band's very edge aren't sampled; a negative barrier means that the Fermi level lies in the band, and its size is rough", "VASP supplied the band edges' small steps from the k-mesh to the true extrema, and the spin–orbit shift", "SiGe is an ordered crystal, which stands for the alloy with equal parts"], "caution": "Some of these results are doubtful; see the notes after them.", "electron_barrier_eV": 0.71, "hole_barrier_eV": 0.32, "hse06_band_gap_eV": 1.03, "interface_energy_J_per_m2": 1.1, "interface_energy_with_no_reservoir_J_per_m2": 1.26, "values_are": "means over the cells", "cells_without_a_result": 0, "barrier_standard_error_eV": 0.07, "barrier_standard_error_is": "from the 0.14 eV by which such a contact's cells usually scatter", "chemical_potentials_against_the_elements_eV": {"Si": 0.01, "Ge": 0.01, "Mo": -0.24, "N": -0.49}, "cells": [{"contact_face": "(103)", "contact_strains_percent": [1.0, -4.8], "area_angstrom2": 92.2, "formula": "Ge56Mo69N36Si57", "electron_barrier_eV": 0.81, "hole_barrier_eV": 0.23, "interface_energy_J_per_m2": 1.09, "rough_electron_barriers_at_the_semiconductors_upper_and_lower_faces_from_the_field_in_its_middle_eV": [0.97, 0.64], "k_mesh": [4, 2, 1], "largest_force_eV_per_angstrom": 0.117, "relaxation_settled": true, "thickest_mixed_layer_angstrom": 0.0, "contact_atoms": 105, "contact_atoms_over_3.6_angstrom_from_the_semiconductors": 67, "structure_from_the_learned_potential": {"lattice_angstrom": [[-7.841, 0.0, 0.0], [-3.921, -11.762, 0.0], [0.184, -2.754, 39.805]], "species": ["Mo", "Mo", "N", "N", "Mo", "N", "Mo", "Mo", "Mo", "Mo", "Mo", "Mo", "Mo", "N", "Mo", "N", "N", "Mo", "Mo", "Mo", "Mo", "N", "N", "N", "Mo", "Mo", "Mo", "Si", "Si", "Si", "Si", "Si", "Ge", "Si", "Ge", "Ge", "Ge", "Ge", "Ge", "Ge", "Si", "Si", "Si", "Si", "Si", "Si", "Ge", "Ge", "Ge", "Ge", "Ge", "Ge", "Si", "Si", "Si", "Si", "Si", "Si", "Ge", "Ge", "Ge", "Ge", "Ge", "Ge", "Si", "Si", "Si", "Si", "Si", "Si", "Ge", "Ge", "Ge", "Ge", "Ge", "Ge", "Si", "Si", "Si", "Si", "Si", "Si", "Ge", "Ge", "Ge", "Ge", "Ge", "Ge", "Si", "Si", "Si", "Si", "Si", "Si", "Ge", "Ge", "Ge", "Ge", "Ge", "Ge", "Si", "Si", "Si", "Si", "Si", "Si", "Ge", "Ge", "Ge", "Ge", "Ge", "Ge", "Si", "Si", "Si", "Si", "Si", "Si", "Ge", "Ge", "Ge", "Ge", "Ge", "Ge", "Si", "Si", "Si", "Si", "Si", "Si", "Ge", "Ge", "Ge", "Ge", "Ge", "Ge", "Si", "Si", "Ge", "Si", "N", "N", "N", "Mo", "Mo", "Mo", "N", "Mo", "N", "N", "Mo", "Mo", "Mo", "Mo", "Mo", "Mo", "Mo", "Mo", "N", "N", "N", "Mo", "Mo", "Mo", "Mo", "Mo", "Mo", "N", "N", "N", "Mo", "Mo", "Mo", "Mo", "Mo", "Mo", "N", "N", "N", "Mo", "Mo", "Mo", "Mo", "Mo", "Mo", "N", "N", "N", "Mo", "Mo", "Mo", "Mo", "Mo", "Mo", "N", "N", "N", "Mo", "Mo", "Mo", "Mo", "Mo", "Mo", "N", "N", "N", "Mo", "Mo", "Mo", "Mo", "Mo", "Mo", "N", "N", "N", "Mo", "Mo", "Mo"], "cartesian_positions_angstrom": [[-4.896, -6.131, -15.887], [-6.168, -10.037, -15.911], [-2.811, -0.277, -16.128], [-5.375, -8.135, -16.047], [-3.561, -2.191, -15.9], [-4.182, -4.182, -16.069], [-7.517, -5.434, -15.416], [-8.839, -9.356, -15.361], [-6.306, -1.492, -15.328], [-2.553, -4.626, -14.814], [-1.18, -0.707, -14.835], [-3.844, -8.589, -14.566], [-3.903, -0.046, -14.314], [-7.19, -9.823, -14.139], [-6.425, -7.881, -14.17], [-5.904, -5.877, -14.084], [-4.634, -1.965, -14.135], [-5.169, -3.954, -14.179], [-10.631, -10.983, -13.753], [-9.403, -7.12, -13.73], [-8.209, -3.137, -13.756], [-8.643, -5.165, -13.726], [-9.928, -9.095, -13.585], [-7.318, -1.247, -13.547], [-4.062, -6.215, -13.048], [-5.542, -10.494, -13.049], [-2.881, -2.434, -13.063], [-1.965, -4.796, -12.332], [-0.729, -0.899, -12.247], [-4.97, -8.216, -12.003], [-7.53, -7.804, -11.825], [-7.606, -11.638, -11.837], [-6.867, -3.869, -11.644], [-4.416, -3.95, -11.632], [-4.234, -10.004, -10.57], [-7.955, -9.731, -10.445], [-3.959, -6.003, -10.406], [-7.688, -5.889, -10.436], [-3.742, -1.838, -10.422], [-7.694, -1.952, -10.298], [-10.001, -9.778, -9.2], [-9.75, -5.866, -9.124], [-5.725, -1.849, -9.015], [-6.019, -9.835, -8.986], [-1.85, -2.01, -8.975], [-5.846, -5.924, -8.924], [-9.86, -7.838, -7.727], [-9.804, -11.66, -7.658], [-5.813, -3.878, -7.651], [-1.924, -3.972, -7.624], [-1.971, -0.028, -7.605], [-5.914, -7.885, -7.574], [-7.91, -7.857, -6.259], [-7.79, -3.918, -6.253], [-3.926, -7.844, -6.245], [-3.886, -3.922, -6.236], [-3.936, 0.015, -6.239], [0.005, 0.008, -6.246], [-7.841, -5.881, -4.852], [-7.841, -1.96, -4.852], [-3.921, -5.881, -4.852], [-3.921, -1.96, -4.852], [-7.841, -9.802, -4.852], [-3.921, -9.802, -4.852], [-5.881, -9.802, -3.465], [-5.881, -5.881, -3.465], [-9.802, -9.802, -3.465], [-1.96, -5.881, -3.465], [-1.96, -1.96, -3.465], [-5.881, -1.96, -3.465], [-5.881, -7.841, -2.079], [-5.881, -3.921, -2.079], [-9.802, -7.841, -2.079], [-1.96, -3.921, -2.079], [-5.881, -11.762, -2.079], [-9.802, -11.762, -2.079], [-3.921, -11.762, -0.693], [-3.921, -7.841, -0.693], [-7.841, -11.762, -0.693], [-7.841, -7.841, -0.693], [-7.841, -3.921, -0.693], [-3.921, -3.921, -0.693], [-3.921, -9.802, 0.693], [-3.921, -5.881, 0.693], [-7.841, -9.802, 0.693], [-7.841, -5.881, 0.693], [-7.841, -1.96, 0.693], [-3.921, -1.96, 0.693], [-5.881, -1.96, 2.079], [-9.802, -9.802, 2.079], [-1.96, -1.96, 2.079], [-5.881, -9.802, 2.079], [-5.881, -5.881, 2.079], [-1.96, -5.881, 2.079], [-9.802, -11.762, 3.465], [-9.802, -7.841, 3.465], [-5.881, -11.762, 3.465], [-5.881, -7.841, 3.465], [-5.881, -3.921, 3.465], [-1.96, -3.921, 3.465], [-3.921, -3.921, 4.852], [-7.841, -11.762, 4.852], [-7.841, -3.921, 4.852], [-3.921, -11.762, 4.852], [-3.921, -7.841, 4.852], [-7.841, -7.841, 4.852], [-3.901, -1.94, 6.251], [-7.831, -9.817, 6.249], [-7.878, -1.954, 6.238], [-3.912, -9.822, 6.25], [-3.921, -5.877, 6.237], [-7.836, -5.883, 6.242], [-5.903, -1.922, 7.571], [-9.789, -9.839, 7.644], [-1.962, -5.815, 7.628], [-5.875, -5.927, 7.639], [-5.87, -9.878, 7.655], [-1.962, -1.921, 7.707], [-5.951, -3.883, 8.892], [-9.747, -7.813, 8.929], [-5.782, -7.935, 9.019], [-5.916, -0.046, 9.064], [-2.045, -3.884, 9.09], [-5.868, -11.756, 9.197], [-7.79, -7.907, 10.305], [-3.778, -7.925, 10.405], [-7.825, -3.81, 10.378], [-4.133, -3.92, 10.415], [-4.0, -0.177, 10.513], [-11.7, -11.667, 10.629], [-7.508, -5.88, 11.53], [-8.225, -9.859, 11.638], [-4.004, -5.96, 11.702], [-7.826, -1.91, 11.963], [-3.22, -9.671, 12.004], [-4.339, -2.115, 12.032], [-1.817, -5.227, 12.387], [-2.165, -2.901, 12.776], [-6.453, -10.417, 13.641], [-5.093, -6.562, 13.852], [-8.439, -7.771, 13.939], [-6.982, -3.889, 13.926], [-9.592, -11.751, 13.917], [-9.072, -9.73, 14.045], [-6.224, -1.954, 14.068], [-7.72, -5.84, 14.078], [-4.426, -10.968, 14.513], [-3.928, -9.016, 14.652], [-3.28, -7.01, 14.576], [-1.938, -3.05, 14.564], [-1.135, -1.069, 14.707], [-2.555, -5.069, 14.808], [-6.768, -8.223, 15.104], [-4.042, -0.236, 15.172], [-5.506, -4.438, 15.248], [-8.065, -3.595, 15.692], [-9.437, -7.524, 15.732], [-10.637, -11.454, 15.704], [-2.406, -0.888, 16.398], [-5.049, -8.735, 16.479], [-3.776, -4.796, 16.539], [-5.519, -10.726, 16.304], [-3.022, -2.889, 16.339], [-4.305, -6.805, 16.396], [-5.719, -2.1, 16.742], [-8.364, -9.932, 16.755], [-7.07, -6.031, 16.805], [-7.696, -7.994, 16.965], [-5.071, -0.149, 16.992], [-6.429, -4.04, 17.029], [-0.537, -1.327, 17.288], [-1.876, -5.258, 17.347], [-3.164, -9.211, 17.297], [-4.816, -4.562, 18.286], [-6.1, -8.48, 18.266], [-3.462, -0.646, 18.221], [-6.821, -1.838, 18.592], [-8.131, -5.76, 18.632], [-9.419, -9.686, 18.592], [-7.46, -3.801, 18.832], [-8.739, -7.738, 18.803], [-10.038, -11.655, 18.805], [-2.388, -3.018, 19.234], [-3.694, -6.959, 19.276], [-4.991, -10.874, 19.268], [-2.925, -5.031, 19.148], [-4.207, -8.962, 19.129], [-1.587, -1.108, 19.105], [-5.053, -2.279, 19.738], [-6.356, -6.245, 19.736], [-7.68, -10.155, 19.759], [-9.16, -5.532, 20.479], [-10.425, -9.452, 20.458], [-7.822, -1.587, 20.451], [-3.442, -2.794, 21.053], [-4.755, -6.725, 21.089], [-6.057, -10.644, 21.087], [-3.973, -4.806, 20.935], [-5.275, -8.73, 20.939], [-2.65, -0.882, 20.91], [-6.741, -4.011, 21.37], [-8.057, -7.945, 21.406], [-5.472, -0.088, 21.448], [-7.388, -5.978, 21.578], [-8.682, -9.91, 21.629], [-6.1, -2.058, 21.598], [-1.548, -3.268, 21.926], [-2.869, -7.193, 21.969], [-4.16, -11.106, 21.967], [-5.833, -6.508, 22.9], [-7.085, -10.397, 22.923], [-4.495, -2.55, 22.856], [-7.774, -3.772, 23.182], [-9.094, -7.729, 23.228], [-10.454, -11.625, 23.333], [-8.446, -5.746, 23.417], [-9.721, -9.699, 23.5], [-7.089, -1.821, 23.531]]}, "structure_relaxed_in_r2scan": {"lattice_angstrom": [[-7.841, 0.0, 0.0], [-3.921, -11.762, 0.0], [0.14, -2.791, 39.776]], "species": ["Mo", "Mo", "N", "N", "Mo", "N", "Mo", "Mo", "Mo", "Mo", "Mo", "Mo", "Mo", "N", "Mo", "N", "N", "Mo", "Mo", "Mo", "Mo", "N", "N", "N", "Mo", "Mo", "Mo", "Si", "Si", "Si", "Si", "Si", "Ge", "Si", "Ge", "Ge", "Ge", "Ge", "Ge", "Ge", "Si", "Si", "Si", "Si", "Si", "Si", "Ge", "Ge", "Ge", "Ge", "Ge", "Ge", "Si", "Si", "Si", "Si", "Si", "Si", "Ge", "Ge", "Ge", "Ge", "Ge", "Ge", "Si", "Si", "Si", "Si", "Si", "Si", "Ge", "Ge", "Ge", "Ge", "Ge", "Ge", "Si", "Si", "Si", "Si", "Si", "Si", "Ge", "Ge", "Ge", "Ge", "Ge", "Ge", "Si", "Si", "Si", "Si", "Si", "Si", "Ge", "Ge", "Ge", "Ge", "Ge", "Ge", "Si", "Si", "Si", "Si", "Si", "Si", "Ge", "Ge", "Ge", "Ge", "Ge", "Ge", "Si", "Si", "Si", "Si", "Si", "Si", "Ge", "Ge", "Ge", "Ge", "Ge", "Ge", "Si", "Si", "Si", "Si", "Si", "Si", "Ge", "Ge", "Ge", "Ge", "Ge", "Ge", "Si", "Si", "Ge", "Si", "N", "N", "N", "Mo", "Mo", "Mo", "N", "Mo", "N", "N", "Mo", "Mo", "Mo", "Mo", "Mo", "Mo", "Mo", "Mo", "N", "N", "N", "Mo", "Mo", "Mo", "Mo", "Mo", "Mo", "N", "N", "N", "Mo", "Mo", "Mo", "Mo", "Mo", "Mo", "N", "N", "N", "Mo", "Mo", "Mo", "Mo", "Mo", "Mo", "N", "N", "N", "Mo", "Mo", "Mo", "Mo", "Mo", "Mo", "N", "N", "N", "Mo", "Mo", "Mo", "Mo", "Mo", "Mo", "N", "N", "N", "Mo", "Mo", "Mo", "Mo", "Mo", "Mo", "N", "N", "N", "Mo", "Mo", "Mo"], "cartesian_positions_angstrom": [[-4.802, -6.105, -15.918], [-6.068, -10.004, -15.979], [-2.722, -0.24, -16.15], [-5.3, -8.094, -16.08], [-3.429, -2.162, -15.907], [-4.119, -4.135, -16.096], [-7.502, -5.364, -15.415], [-8.76, -9.33, -15.411], [-6.233, -1.449, -15.337], [-2.468, -4.593, -14.873], [-1.091, -0.702, -14.843], [-3.811, -8.514, -14.562], [-3.792, -0.033, -14.289], [-7.127, -9.795, -14.224], [-6.38, -7.842, -14.229], [-5.874, -5.849, -14.15], [-4.574, -1.951, -14.189], [-5.136, -3.93, -14.22], [-10.612, -10.935, -13.762], [-9.349, -7.114, -13.721], [-8.226, -3.069, -13.661], [-8.595, -5.137, -13.718], [-9.874, -9.068, -13.638], [-7.241, -1.217, -13.566], [-3.977, -6.171, -13.119], [-5.489, -10.438, -13.023], [-2.901, -2.441, -13.06], [-1.929, -4.775, -12.385], [-0.567, -0.766, -12.237], [-4.97, -8.11, -11.946], [-7.434, -7.811, -11.793], [-7.555, -11.635, -11.826], [-6.886, -3.863, -11.595], [-4.468, -3.943, -11.645], [-4.277, -9.936, -10.563], [-7.93, -9.736, -10.422], [-3.973, -6.023, -10.445], [-7.704, -5.886, -10.41], [-3.766, -1.859, -10.416], [-7.702, -1.93, -10.292], [-10.008, -9.791, -9.212], [-9.774, -5.878, -9.112], [-5.736, -1.851, -8.986], [-6.017, -9.826, -8.953], [-1.862, -2.009, -8.976], [-5.844, -5.938, -8.922], [-9.858, -7.86, -7.725], [-9.798, -11.66, -7.648], [-5.819, -3.889, -7.647], [-1.937, -3.969, -7.628], [-1.973, -0.027, -7.603], [-5.91, -7.885, -7.554], [-7.905, -7.853, -6.252], [-7.802, -3.924, -6.256], [-3.921, -7.844, -6.239], [-3.892, -3.924, -6.232], [-3.931, 0.013, -6.23], [0.004, 0.005, -6.243], [-7.841, -5.881, -4.852], [-7.841, -1.96, -4.852], [-3.921, -5.881, -4.852], [-3.921, -1.96, -4.852], [-7.841, -9.802, -4.852], [-3.921, -9.802, -4.852], [-5.881, -9.802, -3.465], [-5.881, -5.881, -3.465], [-9.802, -9.802, -3.465], [-1.96, -5.881, -3.465], [-1.96, -1.96, -3.465], [-5.881, -1.96, -3.465], [-5.881, -7.841, -2.079], [-5.881, -3.921, -2.079], [-9.802, -7.841, -2.079], [-1.96, -3.921, -2.079], [-5.881, -11.762, -2.079], [-9.802, -11.762, -2.079], [-3.921, -11.762, -0.693], [-3.921, -7.841, -0.693], [-7.841, -11.762, -0.693], [-7.841, -7.841, -0.693], [-7.841, -3.921, -0.693], [-3.921, -3.921, -0.693], [-3.921, -9.802, 0.693], [-3.921, -5.881, 0.693], [-7.841, -9.802, 0.693], [-7.841, -5.881, 0.693], [-7.841, -1.96, 0.693], [-3.921, -1.96, 0.693], [-5.881, -1.96, 2.079], [-9.802, -9.802, 2.079], [-1.96, -1.96, 2.079], [-5.881, -9.802, 2.079], [-5.881, -5.881, 2.079], [-1.96, -5.881, 2.079], [-9.802, -11.762, 3.465], [-9.802, -7.841, 3.465], [-5.881, -11.762, 3.465], [-5.881, -7.841, 3.465], [-5.881, -3.921, 3.465], [-1.96, -3.921, 3.465], [-3.921, -3.921, 4.852], [-7.841, -11.762, 4.852], [-7.841, -3.921, 4.852], [-3.921, -11.762, 4.852], [-3.921, -7.841, 4.852], [-7.841, -7.841, 4.852], [-3.898, -1.936, 6.252], [-7.836, -9.818, 6.241], [-7.884, -1.954, 6.234], [-3.916, -9.821, 6.248], [-3.922, -5.874, 6.236], [-7.838, -5.882, 6.239], [-5.905, -1.924, 7.559], [-9.79, -9.843, 7.638], [-1.961, -5.824, 7.623], [-5.877, -5.92, 7.632], [-5.88, -9.854, 7.64], [-1.958, -1.917, 7.709], [-5.944, -3.881, 8.884], [-9.749, -7.82, 8.917], [-5.803, -7.922, 9.014], [-5.925, -0.047, 9.056], [-2.03, -3.886, 9.085], [-5.881, -11.728, 9.176], [-7.806, -7.874, 10.317], [-3.79, -7.932, 10.374], [-7.808, -3.798, 10.378], [-4.121, -3.893, 10.396], [-4.0, -0.162, 10.503], [-11.722, -11.653, 10.615], [-7.457, -5.86, 11.556], [-8.331, -9.839, 11.595], [-3.943, -5.952, 11.633], [-7.824, -1.886, 11.959], [-3.223, -9.672, 11.972], [-4.334, -2.094, 12.019], [-1.801, -5.196, 12.363], [-2.162, -2.87, 12.756], [-6.476, -10.444, 13.5], [-4.912, -6.5, 13.828], [-8.394, -7.764, 13.936], [-6.945, -3.886, 13.925], [-9.548, -11.75, 13.914], [-9.057, -9.712, 14.045], [-6.22, -1.933, 14.04], [-7.704, -5.823, 14.083], [-4.345, -10.95, 14.503], [-3.901, -9.024, 14.636], [-3.272, -6.977, 14.635], [-1.887, -3.016, 14.563], [-1.098, -1.032, 14.63], [-2.545, -5.021, 14.795], [-6.74, -8.219, 15.144], [-4.029, -0.258, 15.213], [-5.436, -4.394, 15.227], [-7.996, -3.558, 15.685], [-9.375, -7.504, 15.728], [-10.571, -11.46, 15.71], [-2.356, -0.853, 16.344], [-5.025, -8.695, 16.448], [-3.751, -4.746, 16.556], [-5.48, -10.681, 16.283], [-2.978, -2.873, 16.332], [-4.28, -6.757, 16.5], [-5.652, -2.094, 16.699], [-8.294, -9.938, 16.702], [-7.006, -6.013, 16.766], [-7.691, -7.974, 17.003], [-5.072, -0.133, 17.051], [-6.4, -4.021, 17.056], [-0.508, -1.307, 17.256], [-1.838, -5.225, 17.309], [-3.132, -9.178, 17.25], [-4.81, -4.525, 18.303], [-6.07, -8.446, 18.239], [-3.425, -0.613, 18.174], [-6.782, -1.81, 18.524], [-8.097, -5.735, 18.569], [-9.378, -9.676, 18.511], [-7.499, -3.764, 18.816], [-8.782, -7.705, 18.789], [-10.098, -11.614, 18.822], [-2.318, -2.991, 19.186], [-3.632, -6.945, 19.208], [-4.924, -10.845, 19.19], [-2.896, -4.985, 19.124], [-4.176, -8.928, 19.108], [-1.571, -1.064, 19.091], [-5.077, -2.263, 19.754], [-6.348, -6.25, 19.709], [-7.728, -10.171, 19.769], [-9.104, -5.498, 20.434], [-10.328, -9.424, 20.403], [-7.753, -1.559, 20.399], [-3.407, -2.801, 21.013], [-4.713, -6.735, 21.036], [-6.024, -10.647, 21.037], [-3.966, -4.795, 20.933], [-5.277, -8.725, 20.934], [-2.657, -0.871, 20.929], [-6.671, -4.023, 21.338], [-7.961, -7.958, 21.368], [-5.396, -0.099, 21.483], [-7.355, -5.98, 21.566], [-8.674, -9.892, 21.658], [-6.083, -2.063, 21.632], [-1.506, -3.274, 21.891], [-2.832, -7.181, 21.944], [-4.128, -11.104, 21.912], [-5.806, -6.509, 22.852], [-7.069, -10.401, 22.896], [-4.451, -2.523, 22.844], [-7.733, -3.762, 23.13], [-9.044, -7.71, 23.148], [-10.468, -11.595, 23.306], [-8.47, -5.722, 23.368], [-9.76, -9.678, 23.468], [-7.113, -1.803, 23.492]]}}, {"contact_face": "(101)", "contact_strains_percent": [2.5, -5.9], "area_angstrom2": 92.2, "formula": "Ge48Mo70N42Si52", "electron_barrier_eV": 0.76, "hole_barrier_eV": 0.28, "interface_energy_J_per_m2": 0.99, "k_mesh": [4, 4, 1], "largest_force_eV_per_angstrom": 0.098, "relaxation_settled": true, "thickest_mixed_layer_angstrom": 0.0, "contact_atoms": 112, "contact_atoms_over_3.6_angstrom_from_the_semiconductors": 72, "structure_from_the_learned_potential": {"lattice_angstrom": [[3.921, 7.841, 0.0], [-7.841, 7.841, 0.0], [1.675, -6.151, 37.328]], "species": ["Mo", "Mo", "Mo", "Mo", "Mo", "Mo", "Mo", "Mo", "Mo", "Mo", "N", "Mo", "Mo", "Mo", "Mo", "N", "N", "N", "Mo", "N", "Mo", "N", "Mo", "Mo", "N", "Mo", "N", "N", "N", "Mo", "N", "Si", "Si", "Si", "Si", "Ge", "Ge", "Ge", "Ge", "Ge", "Ge", "Si", "Si", "Si", "Si", "Si", "Si", "Ge", "Ge", "Ge", "Ge", "Ge", "Ge", "Si", "Si", "Si", "Si", "Si", "Si", "Ge", "Ge", "Ge", "Ge", "Ge", "Ge", "Si", "Si", "Si", "Si", "Si", "Si", "Ge", "Ge", "Ge", "Ge", "Ge", "Ge", "Si", "Si", "Si", "Si", "Si", "Si", "Ge", "Ge", "Ge", "Ge", "Ge", "Ge", "Si", "Si", "Si", "Si", "Si", "Si", "Ge", "Ge", "Ge", "Ge", "Ge", "Ge", "Si", "Si", "Si", "Si", "Si", "Si", "Ge", "Ge", "Ge", "Ge", "Ge", "Ge", "Si", "Si", "Si", "Si", "Si", "Si", "Ge", "Ge", "Ge", "Ge", "Ge", "Ge", "Si", "Si", "Si", "Si", "Si", "Si", "N", "Mo", "N", "N", "N", "N", "Mo", "N", "Mo", "Mo", "Mo", "N", "N", "N", "N", "Mo", "Mo", "N", "Mo", "Mo", "Mo", "Mo", "Mo", "Mo", "Mo", "Mo", "Mo", "Mo", "Mo", "Mo", "Mo", "Mo", "Mo", "Mo", "Mo", "Mo", "N", "N", "N", "N", "N", "N", "N", "N", "N", "N", "Mo", "Mo", "Mo", "Mo", "Mo", "Mo", "Mo", "Mo", "Mo", "Mo", "Mo", "Mo", "Mo", "Mo", "Mo", "Mo", "Mo", "Mo", "Mo", "Mo", "N", "N", "N", "N", "N", "N", "N", "N", "N", "N", "Mo", "Mo", "Mo", "Mo", "Mo"], "cartesian_positions_angstrom": [[-4.566, 9.534, -15.807], [-4.629, 14.233, -15.786], [-0.633, 7.977, -15.73], [-4.533, 4.815, -15.744], [-0.696, 3.249, -15.687], [-6.001, 6.947, -15.007], [1.912, 3.823, -14.909], [-1.984, 10.143, -14.9], [-1.998, 5.45, -14.861], [1.958, 8.654, -14.834], [-5.165, 8.531, -14.122], [-3.19, 12.449, -14.082], [-3.198, 7.813, -14.015], [-7.072, 9.357, -14.007], [0.76, 6.228, -13.977], [-1.161, 11.764, -13.98], [-5.145, 13.212, -13.967], [-1.174, 7.008, -13.914], [-3.127, 3.17, -13.86], [-1.157, 2.347, -13.792], [-4.331, 14.845, -13.129], [-2.376, 14.054, -13.126], [-4.284, 10.088, -13.073], [-0.32, 8.631, -13.055], [-2.319, 9.35, -13.033], [-4.246, 5.582, -13.017], [-6.234, 10.94, -12.972], [1.59, 7.815, -12.95], [-2.294, 4.784, -12.898], [-0.325, 3.92, -12.872], [0.091, 10.347, -11.917], [-4.582, 7.81, -11.542], [-3.235, 11.794, -11.486], [-6.932, 8.193, -11.422], [-0.897, 11.595, -11.233], [0.022, 5.56, -10.724], [-0.01, 2.406, -10.48], [0.094, 9.1, -10.391], [-3.919, 13.841, -10.394], [-3.957, 9.767, -10.256], [-3.965, 5.776, -10.233], [1.89, 5.879, -9.146], [-1.849, 5.827, -9.141], [-1.882, 9.79, -9.073], [2.025, 9.749, -9.065], [-5.96, 9.959, -8.978], [-2.025, 13.791, -8.899], [-1.925, 7.794, -7.684], [-1.984, 3.895, -7.683], [1.978, 7.809, -7.669], [-1.974, 11.745, -7.61], [1.968, 4.024, -7.59], [-5.901, 7.948, -7.597], [-0.016, -0.004, -6.234], [-0.024, 3.929, -6.255], [0.013, 7.835, -6.261], [-3.919, 3.924, -6.249], [-3.896, 7.846, -6.266], [-3.921, 11.765, -6.221], [0.0, 1.96, -4.852], [0.0, 5.881, -4.852], [0.0, 9.802, -4.852], [-3.921, 5.881, -4.852], [-3.921, 9.802, -4.852], [-3.921, 13.722, -4.852], [-1.96, 13.722, -3.465], [-5.881, 9.802, -3.465], [1.96, 5.881, -3.465], [1.96, 9.802, -3.465], [-1.96, 5.881, -3.465], [-1.96, 9.802, -3.465], [-5.881, 7.841, -2.079], [1.96, 3.921, -2.079], [1.96, 7.841, -2.079], [-1.96, 3.921, -2.079], [-1.96, 7.841, -2.079], [-1.96, 11.762, -2.079], [-3.921, 3.921, -0.693], [-3.921, 7.841, -0.693], [-3.921, 11.762, -0.693], [0.0, 0.0, -0.693], [0.0, 3.921, -0.693], [0.0, 7.841, -0.693], [-3.921, 5.881, 0.693], [-3.921, 9.802, 0.693], [-3.921, 13.722, 0.693], [0.0, 1.96, 0.693], [0.0, 5.881, 0.693], [0.0, 9.802, 0.693], [1.96, 9.802, 2.079], [-1.96, 5.881, 2.079], [-1.96, 9.802, 2.079], [-5.881, 5.881, 2.079], [-5.881, 9.802, 2.079], [1.96, 5.881, 2.079], [-1.96, 3.921, 3.465], [-1.96, 7.841, 3.465], [-1.96, 11.762, 3.465], [-5.881, 7.841, 3.465], [1.96, 3.921, 3.465], [1.96, 7.841, 3.465], [0.0, 0.0, 4.852], [0.0, 3.921, 4.852], [0.0, 7.841, 4.852], [-3.921, 3.921, 4.852], [-3.921, 7.841, 4.852], [-3.921, 11.762, 4.852], [-0.038, 1.958, 6.3], [0.045, 5.869, 6.266], [0.084, 9.799, 6.27], [-3.923, 5.874, 6.234], [-3.957, 9.809, 6.212], [-4.002, 13.727, 6.188], [-2.053, 13.711, 7.493], [-1.955, 9.784, 7.5], [-5.89, 9.796, 7.65], [-1.938, 5.835, 7.625], [1.99, 5.872, 7.73], [-1.945, 1.98, 7.851], [-2.002, 11.736, 8.834], [-2.023, 7.857, 8.878], [-5.897, 7.768, 8.934], [-5.769, 11.699, 9.109], [2.015, 7.781, 9.24], [-1.862, 4.036, 9.24], [-3.968, 7.132, 10.166], [-4.248, 4.809, 10.231], [-3.758, 11.462, 10.39], [-0.247, 8.323, 10.397], [0.242, 4.691, 10.414], [-7.662, 8.068, 10.466], [0.202, 9.848, 11.062], [-2.817, 3.525, 11.907], [-1.01, 7.664, 11.904], [2.855, 5.945, 11.936], [-0.94, 12.435, 11.898], [-1.005, 2.776, 11.938], [1.055, 6.706, 11.95], [-4.999, 9.227, 11.973], [0.906, 2.152, 12.033], [-3.092, 13.216, 12.036], [-3.09, 8.532, 12.053], [-2.141, 5.3, 12.796], [-2.098, 10.066, 12.939], [-6.029, 6.907, 12.932], [1.765, 8.376, 12.964], [-4.085, 10.8, 12.951], [-0.188, 4.448, 12.944], [1.787, 3.735, 13.006], [-4.117, 15.44, 12.971], [-0.156, 9.224, 13.002], [-4.041, 6.179, 12.996], [-1.338, 6.847, 13.802], [-1.255, 11.624, 13.822], [-5.232, 8.45, 13.899], [-1.322, 2.129, 13.92], [-5.232, 13.139, 13.954], [-2.639, 4.326, 14.649], [-2.66, 9.048, 14.698], [1.218, 7.426, 14.707], [-2.648, 13.773, 14.724], [1.22, 2.766, 14.747], [-3.823, 11.394, 15.711], [0.085, 0.416, 15.736], [0.073, 5.105, 15.675], [0.088, 9.852, 15.717], [-3.828, 6.656, 15.599], [-5.766, 7.52, 15.826], [2.041, 4.371, 15.811], [2.026, 9.034, 15.775], [-1.874, 5.935, 15.744], [-1.869, 10.658, 15.732], [-2.93, 8.224, 16.678], [-2.894, 12.962, 16.72], [-6.826, 9.813, 16.754], [1.003, 6.652, 16.718], [-2.885, 3.574, 16.686], [-4.852, 9.088, 16.846], [-4.848, 13.755, 16.826], [-0.946, 2.747, 16.781], [-0.948, 7.487, 16.778], [-0.932, 12.167, 16.775], [-5.999, 6.714, 17.778], [-5.963, 11.412, 17.774], [1.852, 8.263, 17.744], [-2.062, 5.153, 17.739], [-2.094, 9.831, 17.733], [-3.457, 12.017, 18.568], [0.44, 1.019, 18.569], [0.417, 5.722, 18.537], [0.424, 10.424, 18.524], [-3.484, 7.306, 18.544], [-4.624, 9.648, 19.511], [3.226, 6.53, 19.532], [-0.702, 3.38, 19.512], [-0.714, 8.043, 19.446], [-4.632, 4.91, 19.451], [-2.637, 13.613, 19.651], [1.275, 2.636, 19.599], [1.264, 7.322, 19.556], [-2.656, 4.196, 19.529], [-2.638, 8.918, 19.586], [-3.726, 6.455, 20.484], [-3.7, 11.202, 20.521], [-7.605, 8.069, 20.537], [0.233, 4.924, 20.496], [0.204, 9.614, 20.449], [-5.647, 7.359, 20.681], [-5.641, 12.038, 20.655], [2.195, 8.863, 20.598], [-1.729, 5.74, 20.603], [-1.733, 10.499, 20.65]]}, "structure_relaxed_in_r2scan": {"lattice_angstrom": [[3.921, 7.841, 0.0], [-7.841, 7.841, 0.0], [1.643, -6.08, 37.299]], "species": ["Mo", "Mo", "Mo", "Mo", "Mo", "Mo", "Mo", "Mo", "Mo", "Mo", "N", "Mo", "Mo", "Mo", "Mo", "N", "N", "N", "Mo", "N", "Mo", "N", "Mo", "Mo", "N", "Mo", "N", "N", "N", "Mo", "N", "Si", "Si", "Si", "Si", "Ge", "Ge", "Ge", "Ge", "Ge", "Ge", "Si", "Si", "Si", "Si", "Si", "Si", "Ge", "Ge", "Ge", "Ge", "Ge", "Ge", "Si", "Si", "Si", "Si", "Si", "Si", "Ge", "Ge", "Ge", "Ge", "Ge", "Ge", "Si", "Si", "Si", "Si", "Si", "Si", "Ge", "Ge", "Ge", "Ge", "Ge", "Ge", "Si", "Si", "Si", "Si", "Si", "Si", "Ge", "Ge", "Ge", "Ge", "Ge", "Ge", "Si", "Si", "Si", "Si", "Si", "Si", "Ge", "Ge", "Ge", "Ge", "Ge", "Ge", "Si", "Si", "Si", "Si", "Si", "Si", "Ge", "Ge", "Ge", "Ge", "Ge", "Ge", "Si", "Si", "Si", "Si", "Si", "Si", "Ge", "Ge", "Ge", "Ge", "Ge", "Ge", "Si", "Si", "Si", "Si", "Si", "Si", "N", "Mo", "N", "N", "N", "N", "Mo", "N", "Mo", "Mo", "Mo", "N", "N", "N", "N", "Mo", "Mo", "N", "Mo", "Mo", "Mo", "Mo", "Mo", "Mo", "Mo", "Mo", "Mo", "Mo", "Mo", "Mo", "Mo", "Mo", "Mo", "Mo", "Mo", "Mo", "N", "N", "N", "N", "N", "N", "N", "N", "N", "N", "Mo", "Mo", "Mo", "Mo", "Mo", "Mo", "Mo", "Mo", "Mo", "Mo", "Mo", "Mo", "Mo", "Mo", "Mo", "Mo", "Mo", "Mo", "Mo", "Mo", "N", "N", "N", "N", "N", "N", "N", "N", "N", "N", "Mo", "Mo", "Mo", "Mo", "Mo"], "cartesian_positions_angstrom": [[-4.576, 9.554, -15.796], [-4.643, 14.228, -15.761], [-0.652, 7.98, -15.725], [-4.522, 4.825, -15.747], [-0.687, 3.294, -15.672], [-6.018, 6.909, -15.003], [1.87, 3.808, -14.896], [-2.01, 10.113, -14.893], [-2.013, 5.449, -14.833], [1.901, 8.607, -14.861], [-5.176, 8.53, -14.179], [-3.21, 12.428, -14.071], [-3.216, 7.833, -14.033], [-7.106, 9.313, -14.052], [0.742, 6.221, -14.016], [-1.157, 11.755, -14.028], [-5.152, 13.208, -14.005], [-1.174, 7.043, -13.923], [-3.113, 3.161, -13.87], [-1.155, 2.317, -13.882], [-4.336, 14.861, -13.12], [-2.399, 14.04, -13.134], [-4.319, 10.059, -13.036], [-0.298, 8.637, -13.011], [-2.31, 9.341, -13.046], [-4.295, 5.558, -13.0], [-6.278, 10.907, -13.009], [1.598, 7.817, -12.962], [-2.297, 4.788, -12.879], [-0.378, 3.936, -12.873], [0.088, 10.351, -11.915], [-4.597, 7.826, -11.541], [-3.247, 11.766, -11.444], [-6.964, 8.198, -11.398], [-0.899, 11.614, -11.258], [0.037, 5.395, -10.662], [-0.023, 2.385, -10.427], [0.086, 9.1, -10.38], [-3.92, 13.823, -10.395], [-3.958, 9.729, -10.219], [-3.981, 5.755, -10.217], [1.905, 5.841, -9.103], [-1.854, 5.809, -9.124], [-1.874, 9.799, -9.041], [2.002, 9.736, -9.032], [-5.966, 9.957, -8.937], [-2.028, 13.794, -8.89], [-1.919, 7.794, -7.675], [-1.987, 3.885, -7.664], [1.97, 7.794, -7.651], [-1.974, 11.763, -7.604], [1.983, 4.001, -7.553], [-5.906, 7.939, -7.591], [-0.014, -0.011, -6.224], [-0.022, 3.926, -6.246], [0.013, 7.831, -6.249], [-3.922, 3.926, -6.241], [-3.9, 7.846, -6.262], [-3.907, 11.768, -6.201], [0.0, 1.96, -4.852], [0.0, 5.881, -4.852], [0.0, 9.802, -4.852], [-3.921, 5.881, -4.852], [-3.921, 9.802, -4.852], [-3.921, 13.722, -4.852], [-1.96, 13.722, -3.465], [-5.881, 9.802, -3.465], [1.96, 5.881, -3.465], [1.96, 9.802, -3.465], [-1.96, 5.881, -3.465], [-1.96, 9.802, -3.465], [-5.881, 7.841, -2.079], [1.96, 3.921, -2.079], [1.96, 7.841, -2.079], [-1.96, 3.921, -2.079], [-1.96, 7.841, -2.079], [-1.96, 11.762, -2.079], [-3.921, 3.921, -0.693], [-3.921, 7.841, -0.693], [-3.921, 11.762, -0.693], [0.0, 0.0, -0.693], [0.0, 3.921, -0.693], [0.0, 7.841, -0.693], [-3.921, 5.881, 0.693], [-3.921, 9.802, 0.693], [-3.921, 13.722, 0.693], [0.0, 1.96, 0.693], [0.0, 5.881, 0.693], [0.0, 9.802, 0.693], [1.96, 9.802, 2.079], [-1.96, 5.881, 2.079], [-1.96, 9.802, 2.079], [-5.881, 5.881, 2.079], [-5.881, 9.802, 2.079], [1.96, 5.881, 2.079], [-1.96, 3.921, 3.465], [-1.96, 7.841, 3.465], [-1.96, 11.762, 3.465], [-5.881, 7.841, 3.465], [1.96, 3.921, 3.465], [1.96, 7.841, 3.465], [0.0, 0.0, 4.852], [0.0, 3.921, 4.852], [0.0, 7.841, 4.852], [-3.921, 3.921, 4.852], [-3.921, 7.841, 4.852], [-3.921, 11.762, 4.852], [-0.05, 1.957, 6.294], [0.044, 5.858, 6.259], [0.087, 9.8, 6.262], [-3.921, 5.876, 6.232], [-3.963, 9.821, 6.199], [-3.994, 13.736, 6.18], [-2.049, 13.726, 7.485], [-1.96, 9.809, 7.471], [-5.895, 9.816, 7.62], [-1.931, 5.84, 7.607], [1.996, 5.881, 7.708], [-1.954, 1.984, 7.858], [-1.974, 11.753, 8.815], [-2.016, 7.88, 8.822], [-5.86, 7.797, 8.888], [-5.737, 11.712, 9.073], [2.028, 7.77, 9.273], [-1.82, 4.048, 9.26], [-3.941, 7.184, 10.112], [-4.249, 4.848, 10.22], [-3.741, 11.505, 10.355], [-0.283, 8.361, 10.379], [0.277, 4.622, 10.426], [-7.611, 7.966, 10.46], [0.136, 9.897, 11.026], [-2.859, 3.538, 11.897], [-1.04, 7.699, 11.881], [2.798, 5.972, 11.952], [-0.956, 12.536, 11.91], [-1.054, 2.786, 11.977], [1.033, 6.751, 11.939], [-5.044, 9.292, 11.988], [0.871, 2.199, 12.031], [-3.146, 13.337, 11.969], [-3.143, 8.607, 12.019], [-2.198, 5.326, 12.803], [-2.14, 10.151, 12.95], [-6.059, 6.972, 12.995], [1.712, 8.42, 12.969], [-4.117, 10.868, 12.942], [-0.22, 4.467, 12.957], [1.74, 3.788, 13.048], [-4.157, 15.476, 12.978], [-0.213, 9.285, 12.978], [-4.053, 6.287, 12.982], [-1.336, 6.896, 13.763], [-1.269, 11.717, 13.801], [-5.271, 8.557, 13.93], [-1.41, 2.182, 13.919], [-5.272, 13.204, 13.954], [-2.699, 4.389, 14.62], [-2.728, 9.089, 14.638], [1.187, 7.492, 14.709], [-2.697, 13.795, 14.68], [1.154, 2.799, 14.724], [-3.862, 11.406, 15.732], [0.038, 0.4, 15.744], [0.035, 5.152, 15.719], [0.052, 9.88, 15.717], [-3.857, 6.716, 15.622], [-5.802, 7.539, 15.778], [2.023, 4.381, 15.769], [2.029, 9.082, 15.776], [-1.888, 5.97, 15.703], [-1.884, 10.68, 15.68], [-2.977, 8.289, 16.67], [-2.972, 12.999, 16.728], [-6.915, 9.84, 16.735], [0.949, 6.733, 16.734], [-2.963, 3.632, 16.714], [-4.895, 9.12, 16.791], [-4.902, 13.807, 16.747], [-1.003, 2.859, 16.758], [-0.989, 7.556, 16.706], [-0.982, 12.248, 16.7], [-6.069, 6.773, 17.738], [-6.07, 11.454, 17.734], [1.813, 8.338, 17.748], [-2.113, 5.232, 17.715], [-2.144, 9.902, 17.698], [-3.535, 12.046, 18.532], [0.408, 1.08, 18.538], [0.393, 5.765, 18.518], [0.384, 10.473, 18.51], [-3.55, 7.362, 18.526], [-4.673, 9.697, 19.568], [3.188, 6.576, 19.537], [-0.758, 3.447, 19.513], [-0.758, 8.124, 19.468], [-4.694, 4.97, 19.487], [-2.688, 13.655, 19.568], [1.233, 2.69, 19.56], [1.238, 7.38, 19.517], [-2.693, 4.264, 19.491], [-2.68, 8.968, 19.529], [-3.789, 6.55, 20.476], [-3.764, 11.313, 20.526], [-7.689, 8.16, 20.54], [0.166, 5.026, 20.493], [0.146, 9.715, 20.47], [-5.72, 7.403, 20.576], [-5.699, 12.114, 20.554], [2.139, 8.954, 20.546], [-1.776, 5.813, 20.566], [-1.804, 10.547, 20.564]]}}, {"contact_face": "(110)", "contact_strains_percent": [-1.0, -2.3], "area_angstrom2": 92.2, "formula": "Ge48Mo70N36Si54", "electron_barrier_eV": 0.65, "hole_barrier_eV": 0.38, "interface_energy_J_per_m2": 1.13, "rough_electron_barriers_at_the_semiconductors_upper_and_lower_faces_from_the_field_in_its_middle_eV": [0.59, 0.71], "k_mesh": [4, 2, 1], "largest_force_eV_per_angstrom": 0.074, "relaxation_settled": true, "thickest_mixed_layer_angstrom": 0.0, "contact_atoms": 106, "contact_atoms_over_3.6_angstrom_from_the_semiconductors": 61, "structure_from_the_learned_potential": {"lattice_angstrom": [[7.841, 0.0, 0.0], [0.0, 11.762, 0.0], [1.949, -3.998, 36.672]], "species": ["Mo", "Mo", "Mo", "Mo", "Mo", "Mo", "Mo", "Mo", "N", "N", "N", "N", "Mo", "N", "Mo", "Mo", "N", "Mo", "N", "Mo", "Mo", "Mo", "Mo", "N", "N", "Mo", "Si", "N", "Mo", "Mo", "Mo", "N", "Mo", "Mo", "N", "Si", "Si", "Si", "Si", "Si", "Ge", "Ge", "Ge", "Ge", "Ge", "Ge", "Si", "Si", "Si", "Si", "Si", "Si", "Ge", "Ge", "Ge", "Ge", "Ge", "Ge", "Si", "Si", "Si", "Si", "Si", "Si", "Ge", "Ge", "Ge", "Ge", "Ge", "Ge", "Si", "Si", "Si", "Si", "Si", "Si", "Ge", "Ge", "Ge", "Ge", "Ge", "Ge", "Si", "Si", "Si", "Si", "Si", "Si", "Ge", "Ge", "Ge", "Ge", "Ge", "Ge", "Si", "Si", "Si", "Si", "Si", "Si", "Ge", "Ge", "Ge", "Ge", "Ge", "Ge", "Si", "Si", "Si", "Si", "Si", "Si", "Ge", "Ge", "Ge", "Ge", "Ge", "Ge", "Si", "Si", "Si", "Si", "Si", "Si", "Ge", "Ge", "Ge", "Ge", "Ge", "Ge", "Si", "Si", "Si", "Si", "Si", "Si", "N", "Mo", "Mo", "N", "Mo", "Mo", "Mo", "Mo", "N", "Mo", "N", "Mo", "N", "N", "N", "Mo", "N", "Mo", "Mo", "Mo", "Mo", "Mo", "Mo", "Mo", "N", "N", "N", "N", "Mo", "Mo", "Mo", "Mo", "Mo", "Mo", "Mo", "Mo", "N", "N", "N", "N", "Mo", "Mo", "Mo", "Mo", "Mo", "Mo", "Mo", "Mo", "Mo", "Mo", "Mo", "Mo", "N", "N", "N", "N", "Mo", "Mo", "Mo", "Mo", "N", "N", "N", "N", "Mo", "Mo", "Mo", "Mo", "Mo", "Mo", "Mo", "Mo"], "cartesian_positions_angstrom": [[7.749, 10.189, -15.988], [3.728, 7.244, -15.874], [4.067, 10.106, -15.881], [3.979, 4.321, -15.861], [0.078, 1.405, -15.796], [3.745, 1.381, -15.813], [0.044, 7.27, -15.876], [7.642, 4.278, -15.811], [5.822, 1.353, -15.884], [1.989, 10.194, -15.871], [5.814, 7.198, -15.8], [1.898, 4.335, -15.73], [6.034, 11.501, -14.49], [7.726, 8.841, -14.488], [1.943, 8.676, -14.449], [1.843, 11.695, -14.355], [3.853, 5.874, -14.375], [5.719, 2.921, -14.349], [3.918, 11.493, -14.375], [5.648, 8.719, -14.322], [1.75, 5.845, -14.301], [5.916, 5.645, -14.286], [2.165, 2.89, -14.137], [0.035, 2.782, -14.233], [5.845, 1.208, -12.934], [3.846, 1.128, -12.862], [7.615, 6.735, -12.843], [5.799, 10.183, -12.85], [0.119, 10.15, -12.861], [3.601, 9.99, -12.847], [3.675, 7.21, -12.794], [5.639, 4.232, -12.73], [7.816, 1.146, -12.753], [7.765, 4.222, -12.686], [1.911, 1.374, -12.696], [4.12, 3.566, -12.21], [2.286, 4.897, -12.08], [1.498, 8.102, -11.972], [5.87, 11.524, -11.617], [1.9, 11.543, -11.612], [7.828, 2.48, -10.502], [7.733, 5.521, -10.422], [3.93, 9.109, -10.432], [3.994, 1.984, -10.372], [3.811, 6.407, -10.335], [0.19, 9.62, -10.364], [5.926, 9.701, -9.141], [1.946, 2.064, -9.12], [5.957, 2.007, -9.058], [5.791, 5.862, -9.038], [1.843, 5.935, -9.017], [2.09, 9.756, -8.958], [5.937, 11.726, -7.729], [2.012, 0.063, -7.696], [1.97, 3.956, -7.641], [5.882, 7.818, -7.628], [5.833, 3.919, -7.613], [1.887, 7.843, -7.546], [3.97, 0.012, -6.285], [3.897, 3.926, -6.222], [3.906, 7.83, -6.244], [0.036, -0.008, -6.283], [-0.008, 3.931, -6.257], [-0.05, 7.839, -6.198], [3.921, 1.96, -4.852], [3.921, 5.881, -4.852], [3.921, 9.802, -4.852], [0.0, 1.96, -4.852], [0.0, 5.881, -4.852], [0.0, 9.802, -4.852], [5.881, 9.802, -3.465], [5.881, 1.96, -3.465], [5.881, 5.881, -3.465], [1.96, 9.802, -3.465], [1.96, 1.96, -3.465], [1.96, 5.881, -3.465], [5.881, 0.0, -2.079], [5.881, 3.921, -2.079], [5.881, 7.841, -2.079], [1.96, 0.0, -2.079], [1.96, 3.921, -2.079], [1.96, 7.841, -2.079], [0.0, 7.841, -0.693], [0.0, 0.0, -0.693], [0.0, 3.921, -0.693], [3.921, 7.841, -0.693], [3.921, 0.0, -0.693], [3.921, 3.921, -0.693], [0.0, 9.802, 0.693], [0.0, 1.96, 0.693], [0.0, 5.881, 0.693], [3.921, 9.802, 0.693], [3.921, 1.96, 0.693], [3.921, 5.881, 0.693], [1.96, 5.881, 2.079], [1.96, 9.802, 2.079], [1.96, 1.96, 2.079], [5.881, 5.881, 2.079], [5.881, 9.802, 2.079], [5.881, 1.96, 2.079], [1.96, 7.841, 3.465], [1.96, 0.0, 3.465], [1.96, 3.921, 3.465], [5.881, 7.841, 3.465], [5.881, 0.0, 3.465], [5.881, 3.921, 3.465], [3.921, 3.921, 4.852], [3.921, 7.841, 4.852], [3.921, 0.0, 4.852], [7.841, 3.921, 4.852], [7.841, 7.841, 4.852], [7.841, 0.0, 4.852], [3.893, 5.89, 6.267], [3.92, 9.798, 6.22], [3.95, 1.943, 6.231], [7.806, 5.885, 6.279], [7.859, 9.804, 6.268], [7.867, 1.96, 6.206], [5.931, 1.868, 7.593], [1.975, 1.932, 7.593], [5.856, 9.809, 7.628], [1.932, 5.899, 7.688], [2.005, 9.855, 7.66], [5.83, 5.831, 7.706], [2.049, 3.876, 8.99], [5.746, 3.784, 9.0], [5.804, 7.862, 9.033], [1.981, 7.895, 9.07], [5.871, 11.704, 9.075], [2.073, 0.04, 9.078], [7.794, 4.207, 10.197], [7.828, 10.807, 10.431], [7.768, 7.577, 10.467], [3.82, 4.877, 10.59], [3.834, 1.612, 10.56], [3.89, 7.624, 10.605], [7.792, 5.827, 10.923], [1.63, 9.16, 11.636], [6.062, 9.033, 11.666], [3.84, 9.09, 11.658], [5.476, 3.239, 11.636], [2.003, 0.265, 11.64], [2.148, 3.262, 11.644], [5.666, 0.33, 11.649], [7.75, 0.364, 11.682], [5.712, 6.176, 11.776], [7.73, 3.272, 11.685], [1.908, 6.219, 11.832], [5.681, 10.59, 13.07], [1.777, 1.803, 13.088], [5.793, 4.658, 13.181], [3.573, 10.566, 13.116], [1.978, 7.71, 13.188], [0.05, 4.882, 13.104], [7.495, 1.725, 13.181], [7.712, 7.671, 13.247], [3.865, 1.773, 13.211], [3.726, 4.654, 13.23], [7.794, 10.661, 13.241], [4.073, 7.71, 13.261], [7.754, 3.339, 14.564], [7.774, 9.102, 14.733], [3.794, 0.275, 14.708], [3.858, 6.176, 14.744], [5.951, 6.215, 14.691], [1.706, 0.33, 14.705], [1.766, 6.189, 14.72], [5.69, 9.173, 14.696], [2.014, 9.142, 14.736], [5.696, 3.227, 14.759], [1.985, 3.218, 14.734], [5.882, 0.298, 14.722], [1.784, 10.66, 16.194], [5.802, 7.689, 16.189], [1.876, 4.72, 16.216], [5.724, 1.722, 16.25], [7.563, 10.644, 16.215], [3.729, 7.684, 16.235], [7.638, 4.714, 16.206], [3.648, 1.772, 16.231], [3.849, 10.58, 16.3], [0.038, 7.638, 16.241], [3.964, 4.71, 16.239], [-0.031, 1.805, 16.188], [5.682, 0.31, 17.818], [1.902, 9.175, 17.722], [5.711, 6.202, 17.737], [1.758, 3.247, 17.764], [3.96, 9.143, 17.821], [-0.061, 6.146, 17.765], [3.842, 3.217, 17.775], [-0.081, 0.344, 17.722], [1.999, 0.292, 17.809], [6.002, 9.123, 17.776], [2.013, 6.193, 17.757], [5.928, 3.243, 17.744], [1.864, 1.754, 19.312], [5.804, 10.554, 19.325], [1.817, 7.759, 19.197], [5.791, 4.724, 19.202], [7.628, 1.756, 19.331], [3.729, 10.637, 19.332], [7.615, 7.632, 19.305], [3.717, 4.707, 19.251], [3.948, 1.777, 19.313], [0.046, 10.649, 19.358], [3.862, 7.691, 19.333], [0.033, 4.696, 19.3]]}, "structure_relaxed_in_r2scan": {"lattice_angstrom": [[7.841, 0.0, 0.0], [0.0, 11.762, 0.0], [1.955, -4.118, 36.698]], "species": ["Mo", "Mo", "Mo", "Mo", "Mo", "Mo", "Mo", "Mo", "N", "N", "N", "N", "Mo", "N", "Mo", "Mo", "N", "Mo", "N", "Mo", "Mo", "Mo", "Mo", "N", "N", "Mo", "Si", "N", "Mo", "Mo", "Mo", "N", "Mo", "Mo", "N", "Si", "Si", "Si", "Si", "Si", "Ge", "Ge", "Ge", "Ge", "Ge", "Ge", "Si", "Si", "Si", "Si", "Si", "Si", "Ge", "Ge", "Ge", "Ge", "Ge", "Ge", "Si", "Si", "Si", "Si", "Si", "Si", "Ge", "Ge", "Ge", "Ge", "Ge", "Ge", "Si", "Si", "Si", "Si", "Si", "Si", "Ge", "Ge", "Ge", "Ge", "Ge", "Ge", "Si", "Si", "Si", "Si", "Si", "Si", "Ge", "Ge", "Ge", "Ge", "Ge", "Ge", "Si", "Si", "Si", "Si", "Si", "Si", "Ge", "Ge", "Ge", "Ge", "Ge", "Ge", "Si", "Si", "Si", "Si", "Si", "Si", "Ge", "Ge", "Ge", "Ge", "Ge", "Ge", "Si", "Si", "Si", "Si", "Si", "Si", "Ge", "Ge", "Ge", "Ge", "Ge", "Ge", "Si", "Si", "Si", "Si", "Si", "Si", "N", "Mo", "Mo", "N", "Mo", "Mo", "Mo", "Mo", "N", "Mo", "N", "Mo", "N", "N", "N", "Mo", "N", "Mo", "Mo", "Mo", "Mo", "Mo", "Mo", "Mo", "N", "N", "N", "N", "Mo", "Mo", "Mo", "Mo", "Mo", "Mo", "Mo", "Mo", "N", "N", "N", "N", "Mo", "Mo", "Mo", "Mo", "Mo", "Mo", "Mo", "Mo", "Mo", "Mo", "Mo", "Mo", "N", "N", "N", "N", "Mo", "Mo", "Mo", "Mo", "N", "N", "N", "N", "Mo", "Mo", "Mo", "Mo", "Mo", "Mo", "Mo", "Mo"], "cartesian_positions_angstrom": [[7.705, 10.154, -15.975], [3.747, 7.237, -15.878], [4.04, 10.157, -15.904], [3.987, 4.342, -15.851], [0.075, 1.46, -15.829], [3.775, 1.372, -15.87], [0.04, 7.289, -15.868], [7.688, 4.292, -15.858], [5.846, 1.385, -15.888], [1.956, 10.193, -15.927], [5.817, 7.224, -15.8], [1.92, 4.346, -15.723], [6.011, 11.532, -14.479], [7.767, 8.862, -14.456], [1.986, 8.718, -14.46], [1.837, 11.697, -14.402], [3.865, 5.918, -14.345], [5.792, 2.94, -14.369], [3.891, 11.565, -14.398], [5.701, 8.766, -14.372], [1.726, 5.861, -14.323], [5.917, 5.642, -14.291], [2.282, 2.988, -14.087], [0.144, 2.794, -14.258], [5.857, 1.23, -12.897], [3.896, 1.125, -12.785], [7.522, 6.673, -12.715], [5.84, 10.198, -12.858], [0.194, 10.181, -12.836], [3.642, 10.042, -12.88], [3.638, 7.232, -12.776], [5.681, 4.215, -12.74], [7.814, 1.187, -12.782], [7.812, 4.177, -12.692], [1.94, 1.394, -12.827], [4.167, 3.598, -12.176], [2.301, 4.9, -12.116], [1.418, 8.048, -12.002], [5.926, 11.511, -11.606], [1.92, 11.62, -11.671], [7.843, 2.394, -10.505], [7.754, 5.551, -10.426], [3.913, 9.157, -10.489], [3.977, 2.047, -10.33], [3.776, 6.366, -10.345], [0.209, 9.605, -10.373], [5.924, 9.673, -9.16], [1.938, 2.067, -9.081], [5.968, 2.009, -9.036], [5.792, 5.857, -9.064], [1.845, 5.93, -8.985], [2.095, 9.732, -8.956], [5.93, 11.708, -7.743], [2.014, 0.041, -7.689], [1.965, 3.956, -7.608], [5.873, 7.809, -7.635], [5.848, 3.926, -7.61], [1.893, 7.837, -7.53], [3.973, 0.012, -6.282], [3.909, 3.927, -6.216], [3.912, 7.826, -6.234], [0.027, -0.015, -6.287], [-0.01, 3.935, -6.241], [-0.054, 7.837, -6.194], [3.921, 1.96, -4.852], [3.921, 5.881, -4.852], [3.921, 9.802, -4.852], [0.0, 1.96, -4.852], [0.0, 5.881, -4.852], [0.0, 9.802, -4.852], [5.881, 9.802, -3.465], [5.881, 1.96, -3.465], [5.881, 5.881, -3.465], [1.96, 9.802, -3.465], [1.96, 1.96, -3.465], [1.96, 5.881, -3.465], [5.881, 0.0, -2.079], [5.881, 3.921, -2.079], [5.881, 7.841, -2.079], [1.96, 0.0, -2.079], [1.96, 3.921, -2.079], [1.96, 7.841, -2.079], [0.0, 7.841, -0.693], [0.0, 0.0, -0.693], [0.0, 3.921, -0.693], [3.921, 7.841, -0.693], [3.921, 0.0, -0.693], [3.921, 3.921, -0.693], [0.0, 9.802, 0.693], [0.0, 1.96, 0.693], [0.0, 5.881, 0.693], [3.921, 9.802, 0.693], [3.921, 1.96, 0.693], [3.921, 5.881, 0.693], [1.96, 5.881, 2.079], [1.96, 9.802, 2.079], [1.96, 1.96, 2.079], [5.881, 5.881, 2.079], [5.881, 9.802, 2.079], [5.881, 1.96, 2.079], [1.96, 7.841, 3.465], [1.96, 0.0, 3.465], [1.96, 3.921, 3.465], [5.881, 7.841, 3.465], [5.881, 0.0, 3.465], [5.881, 3.921, 3.465], [3.921, 3.921, 4.852], [3.921, 7.841, 4.852], [3.921, 0.0, 4.852], [7.841, 3.921, 4.852], [7.841, 7.841, 4.852], [7.841, 0.0, 4.852], [3.903, 5.894, 6.278], [3.938, 9.81, 6.23], [3.919, 1.935, 6.231], [7.825, 5.886, 6.286], [7.852, 9.797, 6.232], [7.851, 1.965, 6.211], [5.9, 1.904, 7.588], [1.949, 1.903, 7.619], [5.89, 9.844, 7.629], [1.943, 5.896, 7.714], [1.984, 9.823, 7.616], [5.853, 5.868, 7.71], [2.05, 3.851, 9.02], [5.777, 3.818, 9.007], [5.872, 7.898, 9.072], [1.993, 7.912, 9.099], [6.013, 11.764, 9.063], [1.845, -0.038, 9.07], [7.817, 4.107, 10.23], [7.844, 10.626, 10.559], [7.824, 7.449, 10.514], [3.884, 4.788, 10.576], [3.921, 1.516, 10.618], [3.944, 7.507, 10.627], [7.82, 5.708, 10.94], [1.693, 8.996, 11.663], [6.126, 8.949, 11.69], [3.905, 8.96, 11.699], [5.497, 3.179, 11.687], [2.118, 0.169, 11.665], [2.233, 3.166, 11.685], [5.729, 0.166, 11.645], [7.842, 0.216, 11.753], [5.742, 6.078, 11.844], [7.801, 3.18, 11.71], [1.956, 6.096, 11.885], [5.734, 10.469, 13.112], [1.858, 1.699, 13.121], [5.852, 4.602, 13.229], [3.641, 10.467, 13.127], [1.988, 7.576, 13.252], [0.106, 4.771, 13.156], [7.541, 1.614, 13.172], [7.748, 7.564, 13.298], [3.94, 1.653, 13.236], [3.782, 4.568, 13.261], [7.859, 10.564, 13.306], [4.067, 7.625, 13.302], [7.774, 3.203, 14.646], [7.818, 8.995, 14.779], [3.83, 0.148, 14.733], [3.902, 6.096, 14.815], [5.978, 6.094, 14.743], [1.749, 0.258, 14.734], [1.812, 6.064, 14.759], [5.731, 9.047, 14.733], [2.036, 9.064, 14.762], [5.7, 3.159, 14.774], [2.021, 3.137, 14.742], [5.92, 0.219, 14.756], [1.914, 10.561, 16.219], [5.84, 7.588, 16.256], [1.931, 4.586, 16.26], [5.832, 1.647, 16.253], [7.684, 10.534, 16.267], [3.767, 7.591, 16.27], [7.702, 4.637, 16.218], [3.751, 1.67, 16.248], [3.986, 10.512, 16.304], [0.075, 7.546, 16.257], [3.997, 4.609, 16.256], [0.062, 1.672, 16.198], [5.716, 0.226, 17.833], [1.794, 9.034, 17.77], [5.69, 6.103, 17.78], [1.771, 3.146, 17.8], [3.876, 9.062, 17.836], [-0.088, 6.057, 17.801], [3.846, 3.095, 17.792], [-0.064, 0.232, 17.776], [1.998, 0.195, 17.818], [5.954, 9.018, 17.815], [1.984, 6.087, 17.78], [5.933, 3.142, 17.766], [1.908, 1.658, 19.35], [5.839, 10.499, 19.353], [1.91, 7.62, 19.236], [5.832, 4.613, 19.252], [7.688, 1.658, 19.363], [3.769, 10.533, 19.303], [7.7, 7.516, 19.352], [3.76, 4.587, 19.292], [3.987, 1.671, 19.337], [0.066, 10.525, 19.37], [3.968, 7.595, 19.353], [0.06, 4.615, 19.334]]}}, {"contact_face": "(101)", "contact_strains_percent": [3.0, -2.5], "area_angstrom2": 76.9, "formula": "Ge38Mo57N33Si39", "electron_barrier_eV": 0.65, "hole_barrier_eV": 0.39, "interface_energy_J_per_m2": 1.18, "rough_electron_barriers_at_the_semiconductors_upper_and_lower_faces_from_the_field_in_its_middle_eV": [0.8, 0.49], "depth_of_the_deepest_atom_whose_bonding_differs_from_the_bulks_angstrom": 4.1, "k_mesh": [4, 4, 1], "largest_force_eV_per_angstrom": 0.105, "relaxation_settled": true, "thickest_mixed_layer_angstrom": 0.4, "contact_atoms": 90, "contact_atoms_over_3.6_angstrom_from_the_semiconductors": 54, "structure_from_the_learned_potential": {"lattice_angstrom": [[3.921, 7.841, 0.0], [-7.841, 3.921, 0.0], [-2.371, -2.225, 35.048]], "species": ["Mo", "Mo", "Mo", "Mo", "Mo", "Mo", "Mo", "N", "N", "N", "Mo", "N", "N", "Mo", "N", "Mo", "N", "N", "Mo", "Mo", "Mo", "Mo", "Ge", "Si", "Ge", "N", "Si", "Si", "Si", "Ge", "Si", "Ge", "Ge", "Ge", "Ge", "Ge", "Si", "Si", "Si", "Si", "Si", "Ge", "Ge", "Ge", "Ge", "Ge", "Si", "Si", "Si", "Si", "Si", "Ge", "Ge", "Ge", "Ge", "Ge", "Si", "Si", "Si", "Si", "Si", "Ge", "Ge", "Ge", "Ge", "Ge", "Si", "Si", "Si", "Si", "Si", "Ge", "Ge", "Ge", "Ge", "Ge", "Si", "Si", "Si", "Si", "Si", "Ge", "Ge", "Ge", "Ge", "Ge", "Si", "Si", "Si", "Si", "Si", "Ge", "Ge", "Ge", "Ge", "Ge", "N", "Si", "Si", "Si", "Si", "N", "N", "Mo", "Mo", "Mo", "N", "N", "N", "Mo", "N", "N", "Mo", "Mo", "Mo", "Mo", "Mo", "Mo", "Mo", "Mo", "Mo", "Mo", "Mo", "Mo", "Mo", "Mo", "Mo", "N", "N", "N", "N", "N", "N", "N", "N", "Mo", "Mo", "Mo", "Mo", "Mo", "Mo", "Mo", "Mo", "Mo", "Mo", "Mo", "Mo", "Mo", "Mo", "Mo", "Mo", "N", "N", "N", "N", "N", "N", "N", "N", "Mo", "Mo", "Mo", "Mo", "Mo", "Mo", "Mo", "Mo"], "cartesian_positions_angstrom": [[-5.793, 7.631, -13.534], [-0.802, 7.58, -13.457], [-3.828, 11.507, -13.45], [-2.732, 3.638, -13.372], [-3.238, 8.757, -12.637], [-5.282, 4.902, -12.613], [-0.249, 4.824, -12.551], [-2.189, 10.736, -12.581], [0.773, 6.768, -12.529], [-4.234, 6.844, -12.443], [1.647, 8.743, -12.44], [-1.164, 2.854, -12.282], [1.395, 4.035, -11.606], [-2.516, 6.0, -11.585], [-1.635, 7.908, -11.604], [2.418, 5.977, -11.592], [-3.759, 4.181, -11.565], [3.325, 7.92, -11.531], [-0.865, 9.714, -11.568], [0.418, 1.864, -11.45], [-2.307, 3.213, -10.624], [-4.862, 7.228, -10.483], [-3.524, 9.327, -10.017], [1.104, 8.598, -9.944], [-0.648, 5.323, -9.92], [-3.971, 2.061, -9.641], [1.722, 5.756, -9.152], [-6.184, 5.687, -9.09], [-2.826, 6.225, -9.062], [-0.808, 1.994, -8.835], [-1.59, 9.864, -8.794], [-2.033, 4.113, -7.822], [1.976, 7.698, -7.702], [-5.888, 7.759, -7.692], [-1.926, 7.856, -7.547], [-5.857, 3.959, -7.519], [0.046, 7.824, -6.233], [-3.869, 3.925, -6.237], [-3.942, 7.865, -6.244], [-0.017, -0.034, -6.228], [-0.059, 3.956, -6.327], [-3.921, 1.96, -4.852], [-3.921, 5.881, -4.852], [-3.921, 9.802, -4.852], [0.0, 1.96, -4.852], [0.0, 5.881, -4.852], [1.96, 5.881, -3.465], [-1.96, 1.96, -3.465], [-1.96, 5.881, -3.465], [-1.96, 9.802, -3.465], [-5.881, 5.881, -3.465], [1.96, 7.841, -2.079], [-1.96, 3.921, -2.079], [-1.96, 7.841, -2.079], [-5.881, 3.921, -2.079], [1.96, 3.921, -2.079], [-3.921, 7.841, -0.693], [0.0, 0.0, -0.693], [0.0, 3.921, -0.693], [0.0, 7.841, -0.693], [-3.921, 3.921, -0.693], [-3.921, 9.802, 0.693], [0.0, 1.96, 0.693], [0.0, 5.881, 0.693], [-3.921, 1.96, 0.693], [-3.921, 5.881, 0.693], [-1.96, 5.881, 2.079], [-1.96, 9.802, 2.079], [-5.881, 5.881, 2.079], [1.96, 5.881, 2.079], [-1.96, 1.96, 2.079], [-1.96, 7.841, 3.465], [-5.881, 3.921, 3.465], [1.96, 3.921, 3.465], [1.96, 7.841, 3.465], [-1.96, 3.921, 3.465], [0.0, 3.921, 4.852], [0.0, 7.841, 4.852], [-3.921, 3.921, 4.852], [-3.921, 7.841, 4.852], [0.0, 0.0, 4.852], [-0.087, 5.876, 6.191], [-3.899, 1.967, 6.292], [-3.963, 5.885, 6.272], [-3.893, 9.762, 6.249], [0.054, 1.993, 6.226], [1.881, 5.878, 7.498], [-2.007, 5.853, 7.646], [-5.897, 6.025, 7.729], [-1.87, 1.999, 7.645], [-1.945, 9.758, 7.721], [2.276, 7.774, 8.864], [-6.141, 4.005, 8.987], [-1.755, 7.725, 9.097], [1.614, 4.145, 9.16], [-1.746, 3.949, 9.108], [-4.764, 8.817, 10.244], [0.362, 7.535, 10.341], [-4.266, 5.738, 10.483], [-4.012, 10.42, 10.401], [-2.775, 2.232, 10.681], [-2.473, 9.771, 11.215], [0.568, 5.98, 11.174], [-0.172, 4.009, 11.235], [-3.246, 7.8, 11.3], [-5.257, 3.692, 11.356], [-1.168, 2.049, 11.34], [3.188, 7.052, 11.982], [1.271, 3.086, 12.168], [2.17, 5.114, 12.191], [-3.475, 3.068, 12.202], [-1.639, 6.969, 12.251], [-2.66, 5.062, 12.286], [-0.74, 8.957, 12.263], [0.354, 1.084, 12.279], [-4.986, 6.226, 13.072], [-3.136, 10.203, 13.168], [-0.1, 6.123, 13.159], [-1.879, 2.349, 13.287], [2.356, 7.445, 13.89], [-2.683, 7.514, 13.985], [-4.613, 3.572, 13.987], [0.333, 3.597, 14.023], [-7.034, 4.78, 14.852], [-2.096, 4.797, 14.884], [-5.056, 8.717, 14.93], [-0.201, 8.752, 14.846], [-3.011, 2.794, 15.064], [-5.885, 6.648, 14.96], [-1.033, 6.727, 15.005], [-4.016, 10.626, 15.121], [1.398, 7.911, 15.844], [-5.382, 4.008, 15.882], [-0.502, 3.963, 15.966], [-3.41, 7.925, 15.962], [-1.388, 1.971, 16.08], [-4.306, 5.912, 16.07], [0.562, 5.895, 16.059], [-2.334, 9.817, 16.048], [-3.825, 3.18, 16.975], [1.158, 3.188, 16.947], [-1.795, 7.073, 16.97], [2.949, 7.152, 16.968], [-6.325, 4.463, 17.76], [-1.48, 4.51, 17.767], [-4.446, 8.378, 17.759], [0.61, 8.348, 17.774], [-0.919, 1.741, 18.706], [-3.864, 5.692, 18.669], [1.022, 5.654, 18.68], [-1.918, 9.615, 18.665], [-4.743, 3.688, 18.854], [0.141, 3.624, 18.731], [-2.768, 7.616, 18.748], [2.083, 7.54, 18.935], [-0.35, 8.767, 19.714], [-7.108, 4.866, 19.676], [-2.295, 4.829, 19.685], [-5.187, 8.816, 19.694], [-3.146, 2.806, 19.866], [-6.07, 6.784, 19.793], [-1.191, 6.779, 19.853], [-4.065, 10.696, 19.829], [-5.534, 4.052, 20.751], [-0.692, 4.047, 20.714], [-3.592, 7.967, 20.704], [1.245, 8.007, 20.799]]}, "structure_relaxed_in_r2scan": {"lattice_angstrom": [[3.921, 7.841, 0.0], [-7.841, 3.921, 0.0], [-2.499, -2.213, 35.017]], "species": ["Mo", "Mo", "Mo", "Mo", "Mo", "Mo", "Mo", "N", "N", "N", "Mo", "N", "N", "Mo", "N", "Mo", "N", "N", "Mo", "Mo", "Mo", "Mo", "Ge", "Si", "Ge", "N", "Si", "Si", "Si", "Ge", "Si", "Ge", "Ge", "Ge", "Ge", "Ge", "Si", "Si", "Si", "Si", "Si", "Ge", "Ge", "Ge", "Ge", "Ge", "Si", "Si", "Si", "Si", "Si", "Ge", "Ge", "Ge", "Ge", "Ge", "Si", "Si", "Si", "Si", "Si", "Ge", "Ge", "Ge", "Ge", "Ge", "Si", "Si", "Si", "Si", "Si", "Ge", "Ge", "Ge", "Ge", "Ge", "Si", "Si", "Si", "Si", "Si", "Ge", "Ge", "Ge", "Ge", "Ge", "Si", "Si", "Si", "Si", "Si", "Ge", "Ge", "Ge", "Ge", "Ge", "N", "Si", "Si", "Si", "Si", "N", "N", "Mo", "Mo", "Mo", "N", "N", "N", "Mo", "N", "N", "Mo", "Mo", "Mo", "Mo", "Mo", "Mo", "Mo", "Mo", "Mo", "Mo", "Mo", "Mo", "Mo", "Mo", "Mo", "N", "N", "N", "N", "N", "N", "N", "N", "Mo", "Mo", "Mo", "Mo", "Mo", "Mo", "Mo", "Mo", "Mo", "Mo", "Mo", "Mo", "Mo", "Mo", "Mo", "Mo", "N", "N", "N", "N", "N", "N", "N", "N", "Mo", "Mo", "Mo", "Mo", "Mo", "Mo", "Mo", "Mo"], "cartesian_positions_angstrom": [[-5.717, 7.64, -13.509], [-0.775, 7.531, -13.468], [-3.777, 11.527, -13.444], [-2.674, 3.701, -13.407], [-3.162, 8.775, -12.595], [-5.204, 4.894, -12.58], [-0.178, 4.827, -12.493], [-2.126, 10.744, -12.581], [0.819, 6.781, -12.528], [-4.149, 6.813, -12.479], [1.688, 8.764, -12.376], [-1.147, 2.867, -12.291], [1.441, 4.0, -11.616], [-2.432, 6.053, -11.584], [-1.534, 7.864, -11.572], [2.483, 6.005, -11.58], [-3.659, 4.142, -11.622], [3.398, 7.927, -11.516], [-0.848, 9.673, -11.511], [0.421, 1.891, -11.443], [-2.206, 3.273, -10.567], [-4.804, 7.219, -10.548], [-3.473, 9.367, -10.013], [1.235, 8.726, -9.863], [-0.582, 5.341, -9.884], [-3.936, 2.094, -9.591], [1.729, 5.754, -9.118], [-6.114, 5.723, -9.089], [-2.871, 6.279, -9.064], [-0.734, 2.104, -8.72], [-1.551, 9.883, -8.733], [-2.075, 4.226, -7.785], [1.943, 7.692, -7.672], [-5.862, 7.759, -7.68], [-1.916, 7.867, -7.537], [-5.864, 3.986, -7.517], [0.035, 7.821, -6.202], [-3.894, 3.925, -6.217], [-3.923, 7.861, -6.225], [-0.022, -0.022, -6.236], [-0.052, 3.948, -6.334], [-3.921, 1.96, -4.852], [-3.921, 5.881, -4.852], [-3.921, 9.802, -4.852], [0.0, 1.96, -4.852], [0.0, 5.881, -4.852], [1.96, 5.881, -3.465], [-1.96, 1.96, -3.465], [-1.96, 5.881, -3.465], [-1.96, 9.802, -3.465], [-5.881, 5.881, -3.465], [1.96, 7.841, -2.079], [-1.96, 3.921, -2.079], [-1.96, 7.841, -2.079], [-5.881, 3.921, -2.079], [1.96, 3.921, -2.079], [-3.921, 7.841, -0.693], [0.0, 0.0, -0.693], [0.0, 3.921, -0.693], [0.0, 7.841, -0.693], [-3.921, 3.921, -0.693], [-3.921, 9.802, 0.693], [0.0, 1.96, 0.693], [0.0, 5.881, 0.693], [-3.921, 1.96, 0.693], [-3.921, 5.881, 0.693], [-1.96, 5.881, 2.079], [-1.96, 9.802, 2.079], [-5.881, 5.881, 2.079], [1.96, 5.881, 2.079], [-1.96, 1.96, 2.079], [-1.96, 7.841, 3.465], [-5.881, 3.921, 3.465], [1.96, 3.921, 3.465], [1.96, 7.841, 3.465], [-1.96, 3.921, 3.465], [0.0, 3.921, 4.852], [0.0, 7.841, 4.852], [-3.921, 3.921, 4.852], [-3.921, 7.841, 4.852], [0.0, 0.0, 4.852], [-0.086, 5.877, 6.176], [-3.898, 1.967, 6.296], [-3.952, 5.886, 6.263], [-3.9, 9.768, 6.243], [0.046, 1.991, 6.224], [1.872, 5.861, 7.477], [-1.994, 5.86, 7.638], [-5.892, 6.046, 7.709], [-1.86, 1.992, 7.658], [-1.951, 9.729, 7.709], [2.205, 7.756, 8.871], [-6.019, 3.996, 8.935], [-1.826, 7.724, 9.107], [1.634, 4.175, 9.176], [-1.712, 3.953, 9.1], [-4.786, 8.91, 10.256], [0.285, 7.566, 10.344], [-4.383, 5.798, 10.538], [-4.038, 10.506, 10.422], [-2.794, 2.174, 10.694], [-2.493, 9.776, 11.228], [0.514, 6.017, 11.187], [-0.182, 4.058, 11.199], [-3.325, 7.817, 11.306], [-5.3, 3.709, 11.337], [-1.164, 2.086, 11.362], [3.187, 7.096, 12.028], [1.229, 3.126, 12.25], [2.129, 5.135, 12.218], [-3.53, 3.017, 12.188], [-1.718, 6.98, 12.272], [-2.693, 5.111, 12.285], [-0.791, 8.951, 12.328], [0.36, 1.096, 12.286], [-5.004, 6.24, 13.134], [-3.15, 10.176, 13.197], [-0.125, 6.159, 13.178], [-1.898, 2.396, 13.288], [2.296, 7.464, 13.948], [-2.728, 7.504, 13.985], [-4.637, 3.615, 13.982], [0.274, 3.56, 14.0], [-7.062, 4.799, 14.88], [-2.136, 4.807, 14.929], [-5.112, 8.732, 14.998], [-0.244, 8.748, 14.969], [-3.056, 2.802, 15.028], [-5.948, 6.689, 14.996], [-1.084, 6.736, 15.013], [-4.021, 10.626, 15.105], [1.408, 7.928, 15.868], [-5.438, 3.996, 15.888], [-0.55, 4.007, 15.996], [-3.463, 7.921, 15.989], [-1.431, 2.007, 16.039], [-4.353, 5.897, 16.049], [0.521, 5.916, 16.041], [-2.378, 9.808, 16.061], [-3.864, 3.159, 16.969], [1.104, 3.241, 16.959], [-1.833, 7.126, 16.978], [2.956, 7.106, 16.938], [-6.384, 4.508, 17.785], [-1.515, 4.553, 17.769], [-4.493, 8.406, 17.766], [0.45, 8.363, 17.776], [-1.004, 1.771, 18.723], [-3.919, 5.702, 18.737], [1.005, 5.679, 18.702], [-1.944, 9.605, 18.673], [-4.79, 3.675, 18.821], [0.087, 3.686, 18.746], [-2.851, 7.618, 18.751], [2.027, 7.612, 18.862], [-0.359, 8.785, 19.7], [-7.222, 4.85, 19.659], [-2.307, 4.845, 19.708], [-5.234, 8.759, 19.717], [-3.21, 2.851, 19.87], [-6.138, 6.801, 19.753], [-1.246, 6.775, 19.771], [-4.182, 10.699, 19.816], [-5.621, 4.1, 20.713], [-0.734, 3.996, 20.738], [-3.622, 7.944, 20.758], [1.22, 8.017, 20.774]]}}], "notes_on_the_results": {"notes": ["at hole barriers under 0.13 eV the Fermi level is inside r²SCAN's own valence band, whose holes may hold the barrier up", "the search could add or remove atoms at the chemical potentials given, as if from a reservoir, and the interface energy includes what that gained; had the two crystals been their only source, with pure elements left over, the same cells would give 1.26 J/m², or less if those elements reacted in turn", "the learned potential has this contact's own cell up to 4% from r²SCAN's, so its choice of cells, and the strain energy that the interface energy rests on, are less sure"]}, "run_times": ["structure search with the learned potential PET-MAD, 5 runs (167 to 218 atoms): 969 to 1,162 s each on 16 vCPUs (AMD EPYC).", "r²SCAN relaxation in our DFT code, 4 runs (167 to 218 atoms): 409 to 1,878 s each on 16 vCPUs (AMD EPYC, Intel Xeon).", "r²SCAN single point in our DFT code (218 atoms): 300 s on 60 vCPUs (AMD EPYC).", "r²SCAN single point in our DFT code (212 atoms): 234 s on 60 vCPUs (AMD EPYC).", "r²SCAN single point in our DFT code, 2 runs (167 to 208 atoms): 211 to 231 s each on 16 vCPUs (AMD EPYC)."]}